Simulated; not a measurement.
{"formula": "EuFe2Cl8", "space_group": "P2/c", "property": "relaxed structure and formation energy", "method": {"name": "r²SCAN+U+rVV10 (U = 2.5 eV on Fe)", "program": "dft", "known_error": "On oxides and halides with a U in our tests, it missed measured formation enthalpies by 0.03 eV per atom and volumes by 2% on average. Its competing phases and elements may have used any of our builds. Put on one zero, their energies agreed within 0.13 meV per atom in nine of ten, but about one magnetic run in fifty ended in another state."}, "notes": ["A learned potential took the relaxation's first steps, and DFT finished it. No distortion of lower symmetry was looked for, except any that an order of spins or orbitals brings, so the crystal may be unstable against one.", "The hull is built from a list of measured and predicted phases of these elements, in the same method. Most of those were relaxed by a learned potential and then loosely by DFT, which in a few left the potential's cell as it was.", "The energies of the metals with a U, and of O₂, F₂ and Cl₂, each have a shift that is fitted to measured formation enthalpies.", "A label such as Cl1 counts that element's sites, in the structure's order.", "Our list of phases has no other structure of this formula, so none was compared.", "r²SCAN can make the volume of a compound of divalent Eu 5% too small.", "Going by its formulas, the lowest mixture of competing phases holds more trivalent Eu than the crystal does. r²SCAN binds that ion too weakly, and so puts the crystal too low against that mixture, by up to about 30 meV per atom.", "Its gap is called direct or indirect in the zone of the magnetic cell, which is twice as large as the crystal's primitive cell and folds its bands. r²SCAN puts europium's filled 4f states too high, so the real gap may be much wider than r²SCAN's.", "r²SCAN+U+rVV10 can choose the wrong magnetic order, or give one to a crystal that really has none."], "caution": "Some of these results are doubtful; see the notes after them.", "values": {"formation_energy_eV_per_atom": -1.513, "energy_above_hull_meV_per_atom": 64, "band_gap_eV": 0.25, "gap_is_direct": false, "least_direct_gap_eV": 0.27, "density_g_per_cm3": 3.09, "volume_Å3_per_atom": 26.73, "magnetic_order": "antiferromagnetic", "kind_of_order_is_decided_in_this_method": true, "net_moment_μB_per_formula_unit": 0.0, "dimensions_of_bonding": 2, "is_polar": false, "nearest_neighbours_Å": {"Fe–Cl": 2.21, "Eu–Cl": 2.91}, "neighbours": {"Eu": "8 Cl at 2.91 to 2.96 Å [EuCl₈ triangular dodecahedron]", "Fe": "4 Cl (1 at 2.21, 2 at 2.22 and 1 at 2.23 Å) [FeCl₄ tetrahedron, angles 101 to 114°]", "Cl1": "1 Fe at 2.22 Å and 1 Eu at 2.94 Å", "Cl2": "1 Fe at 2.21 Å and 1 Eu at 2.96 Å", "Cl3": "1 Fe at 2.22 Å and 1 Eu at 2.92 Å", "Cl4": "1 Fe at 2.23 Å and 1 Eu at 2.91 Å"}, "shortest_distances_of_other_pairs_Å": {"Eu–Fe": 3.74}, "lowest_mixture_of_other_formulas": [{"formula": "FeCl3", "space_group": "R-3", "share_of_atoms": 0.545, "formation_energy_eV_per_atom": -1.054, "structure_is_from": "the Materials Project"}, {"formula": "Eu2Cl5", "space_group": "C2/c", "share_of_atoms": 0.318, "formation_energy_eV_per_atom": -2.628, "structure_is_by_analogy": true}, {"formula": "FeCl2", "space_group": "C2/m", "share_of_atoms": 0.136, "formation_energy_eV_per_atom": -1.217, "structure_is_from": "the Materials Project"}], "energy_above_that_mixture_meV_per_atom": 64}, "structure": {"cell": {"a": 6.57, "b": 6.928, "c": 12.932, "beta": 92.63}, "sites": [["Eu", "2e", 0, 0.1702, 0.25], ["Fe", "4g", 0.1722, 0.2522, 0.9113], ["Cl", "4g", 0.1446, 0.1577, 0.6285], ["Cl", "4g", 0.2674, 0.4911, 0.3235], ["Cl", "4g", 0.2134, 0.3328, 0.0775], ["Cl", "4g", 0.3458, -0.0125, 0.871]], "relaxed_in": "r²SCAN+U+rVV10 (U = 2.5 eV on Fe)", "before_relaxation": {"source": "a guess, made by putting other elements into another crystal's structure, and relaxing or resizing it with learned potentials", "space_group": "P2/c", "cell": {"a": 7.317, "b": 7.048, "c": 12.841, "beta": 94.7}, "sites": [["Eu", "2e", 0, 0.1483, 0.25], ["Fe", "4g", 0.169, 0.265, 0.9207], ["Cl", "4g", 0.1157, 0.173, 0.6218], ["Cl", "4g", 0.2253, 0.4624, 0.3453], ["Cl", "4g", 0.2278, 0.3031, 0.0911], ["Cl", "4g", 0.3253, 0.0219, 0.8634]]}}, "notes_on_the_results": {"notes": ["The crystal's relaxation moved far from the starting structure.", "Through its 8 Cl, Eu shares edges with 2 Fe, and corners with 4 Fe. Through its 4 Cl, Fe shares an edge with 1 Eu, and corners with 2 Eu.", "The strongest bonds, judged by their lengths, form layers, and the shortest contact between those is Cl–Cl at 3.55 Å.", "The formation energy is relative to distorted bcc Eu (antiferromagnetic in r²SCAN+rVV10), Fe's fitted energy and Cl₂'s fitted energy.", "Occupations of the d shells' natural orbitals, out of 1 for each spin, with U = 2.5 eV on Fe: Fe, majority 1.00 × 4, 0.99 and minority 0.29, 0.23 × 2, 0.14, 0.11.", "The electrons with a U may settle in several states, and this is the lowest that a search found in this cell."]}, "run_times": {"relaxation_and_ground_state": ["The learned potential PET-OMat, first guess at the structure, which DFT may not use (22 atoms): 13 s on 4 vCPUs (AMD EPYC).", "r²SCAN+U+rVV10 single point, 38 runs (spin-polarised): from 65 s (22 atoms, 36 k-points, light settings) to 48 min (44 atoms, 18 k-points, light settings) on 16 vCPUs (Intel Xeon), summing to 5.6 h.", "r²SCAN+U+rVV10 search for the lowest filling of the orbitals (22 atoms, 4 k-points, spin-polarised, light settings): 6.7 min on 4 vCPUs (Intel Xeon).", "r²SCAN+U+rVV10 search for the lowest filling of the orbitals (44 atoms, 4 k-points, spin-polarised, light settings): 1.7 min on 16 vCPUs (Intel Xeon).", "r²SCAN+U+rVV10 relaxation, with its SCF unconverged, 2 runs (22 atoms, spin-polarised): 9.2 min (60 k-points) and 11 min (64 k-points) on 16 vCPUs (Intel Xeon).", "r²SCAN+U+rVV10 relaxation, 2 runs (22 atoms, spin-polarised): 54 min (60 k-points, 19 steps) and 3.0 h (64 k-points, 18 steps) on 32 vCPUs (Intel Xeon).", "r²SCAN+U+rVV10 relaxation, 4 runs (spin-polarised, 2 steps): from 3.8 min to 11 min (both of those: 22 atoms, 64 k-points) on 16 vCPUs (Intel Xeon), summing to 26 min.", "r²SCAN+U+rVV10 single point, 6 runs (spin-polarised): from 10 s (22 atoms, 18 k-points) to 3.1 min (44 atoms, 24 k-points, light settings) on 16 vCPUs (Intel Xeon), summing to 9.9 min.", "r²SCAN+U+rVV10 relaxation (22 atoms, 36 k-points, spin-polarised, 8 steps): 5.8 min on 16 vCPUs (Intel Xeon).", "r²SCAN+U+rVV10 single point with band energies, 2 runs (44 atoms, 32 k-points, spin-polarised): 6.8 min (bands at 20 k-points) and 9.8 min (bands at 66 k-points) on 16 vCPUs (Intel Xeon).", "Together these used 236 vCPU-hours."]}}